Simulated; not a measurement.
{"formula": "FeTe2", "space_group": "Pnnm", "property": "the band gap in LAK, TASK, mTASK or HLE17, semilocal stand-ins for a hybrid", "method": {"name": "a meta-GGA made for gaps, starting from the crystal as relaxed in r²SCAN", "program": "VASP 6.6.1", "settings": {"functional": "TASK"}, "run_in": "TASK", "in_general": "Each meta-GGA is self-consistent on the ground state's structure and magnetic order, without spin–orbit coupling. In our tests against measured gaps, mean errors for s–p semiconductors and wide-gap insulators were: TASK +0.1 and −0.5 eV, mTASK +0.4 and +0.5, LAK −0.2 and −2.4, HLE17 −0.3 and −1.7, and r²SCAN −0.6 and −2.5. All were low for oxides with empty d shells, and TASK averaged −0.7 in oxides and fluorides. VASP gives the levels, and our own scripts find the band edges. Any check in GPAW calls Libxc through a wrapper of our own for LAK and HLE17, and makes some of its PAW files afresh."}, "structure": {"cell": {"a": 5.246, "b": 6.246, "c": 3.88}, "sites": [["Fe", "2a", 0, 0, 0], ["Te", "4g", 0.2241, 0.363, 0]], "relaxed_in": "r²SCAN", "starting_structure": "a calculated one from the Materials Project"}, "values": {"band_gap_in_TASK_in_eV": 0.44, "excess_of_the_least_direct_gap_over_the_band_gap_in_TASK_in_eV": 0.58}, "notes_on_the_results": {"notes": ["Band gap in TASK, by VASP, on the structure that r²SCAN gave: 0.44 eV, indirect, from a point near k = (0.29, 0, 0) to the zone-boundary point k = (0, 0.5, 0.5). The least direct gap is 1.02 eV, at a point near k = (0.19, 0, 0). Here k is in the reciprocal axes of the conventional cell.", "Band gap in r²SCAN itself, by our DFT code in the ground state: 0.43 eV, indirect, from a point near k = (0.29, 0, 0) to the zone-boundary point k = (0, 0.5, 0.5)."]}, "run_times": {"this_calculation": ["VASP, TASK ground state and band-edge search (6 atoms, 144 k-points): 2.6 min on 16 vCPUs (Intel Xeon)."]}}